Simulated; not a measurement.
{"formula": "Sc2ZrRu3Si3", "space_group": "Amm2", "property": "orbital make-up of the electronic states", "method": {"name": "r²SCAN, with Löwdin's projections of the states", "program": "our DFT code", "known_error": "In our tests on 61 crystals, our DFT code and VASP agreed within 0.05 eV on a centre and 1 point on a share nine times in ten, but another choice of orbitals often changes a share by 10 to 60% of itself, and typically moves a centre by 0.1 eV, or by 0.3 for an early metal's d and 0.7 for a metal's p."}, "notes": ["Our DFT code projects the states on free atoms' orbitals, made orthogonal by Löwdin's method, and our own script averages over energy, so counts and shares are approximate.", "A shell's centre is the mean energy of the middle 80% of its filled states, over all its element's atoms, and its marks are the means around their 10% and 90% points. Its count includes its share of the bonds, so a formally empty shell has one too.", "Energies are from the Fermi level, and states are counted down to −12 eV, or −17 for Sc 3d, Zr 4d and Si 3p. A shell may have gaps between its marks, so its centre is a mean and needn't be a level. Weight in a distant band can pull a mark far out, and the centre too.", "Densities of states are of both spins, and are converged to about 5%, except beside narrow peaks and in dips. Those at the Fermi level are averaged over about 0.1 eV, so beside a steep edge they take in its tail.", "The rest of the states lies in shells that aren't named, such as most elements' outer s, or in no orbital, as between the atoms. Most metals' empty p shells aren't projected on, so their neighbours' counts and shares take in part of that weight.", "The d shell of Sc is wide enough to take in part of the neighbours' states, so its weight in the filled states and at the Fermi level can be too high."], "caution": "The crystal's structure or ground state is in some doubt; see the notes after the results.", "structure": {"cell": {"a": 3.458, "b": 11.811, "c": 6.851}, "sites": [["Sc", "4d", 0, 0.2022, 0], ["Zr", "2a", 0, 0, 0.3883], ["Ru", "2b", 0.5, 0, 0.0448], ["Ru", "4e", 0.5, 0.1236, 0.6706], ["Si", "2a", 0, 0, 0.7968], ["Si", "4e", 0.5, 0.1691, 0.2958]], "relaxed_in": "r²SCAN", "starting_structure": "a calculated one from the Open Quantum Materials Database"}, "values": {"filled_shells": {"Sc 3d": {"electrons_per_atom": 1.9, "centre_eV": -2.35, "lower_mark_eV": -6.2, "upper_mark_eV": -0.6}, "Zr 4d": {"electrons_per_atom": 3.1, "centre_eV": -2.74, "lower_mark_eV": -6.4, "upper_mark_eV": -0.8}, "Ru 4d": {"electrons_per_atom": 7.4, "centre_eV": -2.69, "lower_mark_eV": -4.9, "upper_mark_eV": -1.2}, "Si 3p": {"electrons_per_atom": 2.9, "centre_eV": -3.41, "lower_mark_eV": -5.4, "upper_mark_eV": -1.1}}, "states_at_the_fermi_level_per_eV_per_atom": 0.28, "mean_states_per_eV_per_atom_in_ranges_from_the_fermi_level": {"−1.5 to 0 eV": 0.56, "−0.3 to 0 eV": 0.32, "0 to 0.3 eV": 0.29, "0 to 1.5 eV": 0.57}, "shares_at_the_fermi_level_percent": {"Ru 4d": 45, "Sc 3d": 18, "Si 3p": 14, "Zr 4d": 14, "the rest": 8}, "states_at_the_fermi_level_per_eV_per_atom_of_its_element": {"Sc 3d": 0.23, "Zr 4d": 0.35, "Ru 4d": 0.37, "Si 3p": 0.12}}, "ground_state": {"method": "r²SCAN", "program": "our DFT code", "energy_above_hull_meV_per_atom": 2, "magnetic_order": "ferrimagnetic", "kind_of_order_is_decided_in_this_method": false}, "notes_on_the_results": {"notes": ["Within 1.5 eV of the Fermi level the density of states, per eV and atom and averaged over about 0.1 eV, is highest (1.08) at −1.15 eV. Within 1.5 eV of the Fermi level it is lowest (0.26) at −0.50 eV.", "The remaining notes are on the crystal's structure and ground state.", "The magnetic order is undecided, since the lowest states are too close to rank with confidence. DFT often gives a metal weak moments that the real one lacks, so this one's may not be real."]}, "run_times": {"this_property": ["Our DFT code, r²SCAN single point with density of states (9 atoms, 360 k-points, 2,299-point k-mesh for the density of states, spin-polarised): 1.7 min on 16 vCPUs (AMD EPYC)."]}}